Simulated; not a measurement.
{"formula": "Fe(N2H5)2(SO4)2", "space_group": "P-1", "property": "lattice thermal conductivity", "of": {"temperature_K": 300}, "method": {"name": "the phonons' Boltzmann equation with three-phonon, four-phonon and isotope scattering but none by spins, and wave-like tunnelling between branches, on forces from r²SCAN+U+rVV10", "program": "The DFT code, phono3py 4.13 and FourPhonon 1.3, with our own scripts for the force constants", "known_error": "In our tests near 300 K, some in PBEsol, crystals that were too anharmonic for this method or had imaginary modes came out at 0.3 to 4 times the measured value."}, "notes": ["The forces are those of the antiferromagnetic state that was calculated, at 0 K. Heat that the spins carry is left out, and so is their scattering of phonons. That scattering would lower the lattice's part, above all where the spins are disordered. In our test at 300 K, MnF₂, MnO and MnTe, and NiO and Fe₂O₃ with a U, came out at 0.7 to 1.4 times their measured conductivities, but Cr₂O₃ at 3.4 times.", "An element's sites are numbered in the order in which the structure lists them.", "Wavevectors q are in the reciprocal axes of the conventional cell.", "The remaining notes are on the crystal's structure and ground state.", "In our tests on oxides, the gap in r²SCAN with a U missed measured ones by 0.5 eV on average, and was about as often too wide as too narrow.", "r²SCAN+U+rVV10 can choose the wrong magnetic order, or give one to a crystal that really has none."], "caution": "Some of these results are doubtful; see the notes after them.", "structure": {"cell": {"a": 5.353, "b": 5.735, "c": 7.339, "alpha": 93.1, "beta": 105.19, "gamma": 99.14}, "sites": [["Fe", "1a", 0, 0, 0], ["N", "2i", 0.0661, 0.8288, 0.2617], ["N", "2i", 0.2573, 0.6737, 0.2873], ["H", "2i", 0.1053, 0.274, 0.7304], ["H", "2i", 0.1271, 0.9434, 0.3826], ["H", "2i", 0.2064, 0.5451, 0.1752], ["H", "2i", 0.2751, 0.5969, 0.4144], ["H", "2i", 0.4351, 0.7776, 0.2903], ["S", "2i", 0.3656, 0.7455, 0.7799], ["O", "2i", 0.178, 0.7244, 0.8984], ["O", "2i", 0.3052, 0.5267, 0.6477], ["O", "2i", 0.3411, 0.9534, 0.6708], ["O", "2i", 0.3618, 0.2338, 0.095]], "relaxed_in": "r²SCAN+U+rVV10 (U = 2.5 eV on Fe)", "starting_structure": "a measured one from the Crystallography Open Database"}, "values": {"conductivity_W_per_m_K": null}, "ground_state": {"method": "r²SCAN+U+rVV10", "program": "dft", "energy_above_hull_meV_per_atom": 88, "magnetic_order": "antiferromagnetic"}, "notes_on_the_results": {"notes": ["Those differ slightly, which adds to the error of any difference between the runs, and can by itself fail a check.", "The conductivity isn't settled, since the calculation gives its phonons a mean width of 19.2% of their frequencies, counting none as over 100%, which is too wide for the method, whose limit is 8%. That width may be the method's error, since the crystal has stiff bonds, with phonons up to 3465 cm⁻¹, and where such bonds swing, as in a molecular ion, this method can overstate four-phonon scattering. Without four-phonon scattering, whose calculated rates are unsure once they are so high, the mean width would be 4.5%. The fitted force constants give no imaginary phonon.", "Much of the heat would pass by tunnelling between modes, which this method overestimates in a crystal of weakly bound layers, chains or molecules. The solution itself came to 1.62 W/(m K), as a mean over directions. That and the figures below may be far off, and count as no values. In our tests, crystals that were too anharmonic mostly came out at 0.4 to 0.9 times their measured conductivities, but CuI at 4 times. The force constants were fitted to the forces in 70 randomly displaced supercells, with Born charges found by perturbation theory with PBEsol+U, on the crystal as relaxed in that, with a U of 3.5 eV on Fe.", "By direction, the solution came to 1.88 W/(m K) along a, 1.42 along b and 1.46 along c, and its principal values are 1.32, 1.52 and 2.02. The lowest lies 33° from b. The lowest isn't settled, since much of it is tunnelling between modes, which this method overestimates across weakly bound layers or chains. The middle principal value, 1.52, may be too high, since 58% of it is tunnelling between modes, which this method overestimates across weakly bound chains or molecules.", "The heat capacity is 2.20 MJ/(m³ K). In displacements as large as classical thermal motion's, the cubic forces are 14% of the harmonic ones. The strongest bonds set that figure, which says little of a loosely held atom. Over all the modes, most of which carry little heat, the phonons' widths are on average 19.2% of their frequencies, and would be 4.5% without four-phonon scattering. Four-phonon collisions make 39% of the scattering of those that carry the heat.", "Half of the heat is carried by phonons below 53 cm⁻¹, and nine tenths below 127, in a spectrum that reaches 3465 and whose widest gap runs from 1673 to 3073. Half is carried by free paths of over 10 nm, in modes that hold 0.60% of the heat capacity. Half is carried by phonons that are faster than 2.9 km/s, and half by those that live longer than 2.9 ps. These medians follow whichever modes still carry the heat, so more scattering can raise them.", "By frequency, in steps of 25 cm⁻¹ from zero, the shares of the heat are 9, 37, 32, 7, 4, 1, 1, 2 and 1%, with 5% above 225. By branch, counted from the lowest at each wavevector, the first 6 carry 33, 32, 19, 3, 2 and 1%, and the other 69 together 11%.", "These are the 8 modes with the largest shares of the heat on this mesh of 245 wavevectors, each with its number of equivalent wavevectors, its frequency, speed and lifetime, and their joint share: branch 1 at q = (1/7, 0, 0), ×2, 27 cm⁻¹, 2.9 km/s, 15 ps, 4.7%; branch 3 at q = (1/7, 0, 0), ×2, 59 cm⁻¹, 5.8 km/s, 3.2 ps, 3.9%; branch 3 at q = (1/7, 0, −1/5), ×2, 62 cm⁻¹, 5.3 km/s, 3.6 ps, 3.7%; branch 1 at q = (0, 0, 1/5), ×2, 16 cm⁻¹, 2.8 km/s, 13 ps, 3.6%; branch 2 at q = (0, 0, 1/5), ×2, 22 cm⁻¹, 2.1 km/s, 19 ps, 3.2%; branch 3 at q = (0, 1/7, 0), ×2, 42 cm⁻¹, 5.0 km/s, 3.2 ps, 2.6%; branch 2 at q = (1/7, 0, 0), ×2, 36 cm⁻¹, 4.0 km/s, 4.5 ps, 2.5%; branch 1 at q = (0, 1/7, 0), ×2, 17 cm⁻¹, 2.4 km/s, 13 ps, 2.4%. The modes nearest Γ also stand for the longer waves that the mesh misses, so their shares, and those of the lowest frequencies, depend on the mesh. The four-phonon rates are sampled at random, so the lifetime and share of a mode that is scattered mostly that way can be far off.", "It would be 49% higher without four-phonon scattering, the same with one isotope of each element, and the same by relaxation times. Tunnelling between modes gives 50% of it, or 0.81 W/(m K), which is left out of the shares of the heat above. Our own correction for the longest sound waves, which phono3py's mesh samples poorly, gives 11% of the conductivity. In grains of 100 nm, whose walls scatter every phonon, it is 1.51 W/(m K), or 93% as much. That includes 0.81 W/(m K) of tunnelling, which was calculated again with the walls' scattering added to the modes' widths. Of the heat in those grains, tunnelling aside, half is carried below 56 cm⁻¹ and nine tenths below 152, and the lowest three branches carry 82%. Tunnelling isn't calculated again for the mean values without four-phonon scattering and with one isotope of each element, but is held at 0.81 W/(m K).", "By the fitted force constants, the lowest optical mode at Γ is 71 cm⁻¹, with 67% of its kinetic energy on O (25% on O4 and 25% on O1), 17% on S and 13% on N; and the lowest mode of the waves that double the cell, at q = (0, 0, 1/2), is 32 cm⁻¹, moving the atoms mostly along b, with 41% of its kinetic energy on O (14% on O4 and 12% on O1), 22% on Fe, 20% on S and 14% on N. Under 40 cm⁻¹ the fit can be off by tens of cm⁻¹, and can hide a weak instability. A mode can be low because its atoms are heavy, so these shares needn't show which atom is held most loosely.", "At 300 K its phonons are strongly damped. Heat then also shifts their frequencies, which is left out, and can change the value by a third or more. The widths and the four-phonon share may be too high, and the conductivity too low, since the crystal has stiff bonds, with phonons up to 3465 cm⁻¹, and where such bonds swing, as in a molecular ion, this method can overstate four-phonon scattering. Hydrogen's zero-point motion is large, and its effect on the force constants is left out. In our test, r²SCAN gave LiH 1.5 times its measured conductivity, and NaH 3 times a pressed pellet's.", "A separate calculation of its harmonic spectrum, by frozen waves, found no imaginary mode at its own wavevectors."]}, "run_times": {"this_property": ["Drawing of randomly displaced supercells: 10 s on 4 vCPUs (AMD EPYC).", "r²SCAN+U+rVV10 single point, 72 runs (spin-polarised): from 45 s (150 atoms, 4 k-points) to 6.9 min (250 atoms, 4 k-points) on 16 vCPUs (AMD EPYC), summing to 2.4 h.", "r²SCAN+U+rVV10 single point, with its SCF unconverged, 2 runs (250 atoms, spin-polarised): 20 min (2 k-points) and 87 min (6 k-points) on 16 vCPUs (AMD EPYC).", "r²SCAN+U+rVV10 single point, 2 runs (250 atoms, spin-polarised): 26 min (2 k-points) and 73 min (6 k-points) on 32 vCPUs.", "PBEsol+U single point, 2 runs (50 atoms, 24 k-points, spin-polarised): 11 to 13 s each on 16 vCPUs (AMD EPYC).", "PBEsol+U search for the lowest filling of the orbitals (50 atoms, 8 k-points, spin-polarised, light settings): 29 s on 4 vCPUs (AMD EPYC).", "PBEsol+U relaxation, 2 runs (50 atoms, spin-polarised): 38 s (96 k-points, 2 steps) and 62 s (24 k-points, 13 steps) on 16 vCPUs (AMD EPYC).", "PBEsol+U single point with band energies, 2 runs (50 atoms, 96 k-points, spin-polarised): 28 s (bands at 29 k-points) and 66 s (bands at 117 k-points) on 16 vCPUs (AMD EPYC).", "PBEsol+U DFPT permittivity and Born charges with their ground state (50 atoms, 24 k-points, further k-points of its own for the field's response, spin-polarised): 2.3 min on 16 vCPUs (AMD EPYC).", "phono3py and FourPhonon, phonon Boltzmann transport with three-phonon scattering and randomly sampled four-phonon processes, after a fit of force constants to given forces (25 atoms, 245 three-phonon q-points): 18 min on 16 vCPUs (AMD EPYC).", "Together these used 127 vCPU-hours."]}}